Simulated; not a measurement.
{"formula": "V2Ni6Pt", "space_group": "C2/m", "property": "relaxed structure and formation energy", "method": {"name": "r²SCAN", "program": "dft", "known_error": "On alloys and other crystals with few anions or none in our tests, it missed measured formation enthalpies by 0.05 eV per atom and volumes by 1.5% on average. Its competing phases and elements may have used any of our builds. Put on one zero, their energies agreed within 0.13 meV per atom in nine of ten, but about one magnetic run in fifty ended in another state."}, "notes": ["A learned potential took the relaxation's first steps, and DFT finished it. No distortion of lower symmetry was looked for, except any that an order of spins or orbitals brings, so the crystal may be unstable against one.", "The values with spin–orbit coupling rest on a further run, with no atom moved. All the others leave it out.", "The hull is built from a list of measured and predicted phases of these elements, in the same method. Most of those were relaxed by a learned potential and then loosely by DFT, which in a few left the potential's cell as it was.", "In our tests the cohesive energies of 22 transition metals missed by 0.4 eV per atom on average, and a compound carries its elements' errors in proportion.", "The states at the Fermi level are averaged over about 0.1 eV.", "A label such as Ni1 counts that element's sites, in the structure's order.", "The formation energy is relative to bcc V, ferromagnetic fcc Ni and fcc Pt.", "Our list of phases has no other structure of this formula, so none was compared."], "structure": {"cell": {"a": 8.092, "b": 3.534, "c": 7.611, "beta": 109.26}, "sites": [["V", "4i", 0.3218, 0, 0.7622], ["Ni", "4i", 0.0028, 0, 0.3382], ["Ni", "4i", 0.3331, 0, 0.1189], ["Ni", "4i", 0.3342, 0, 0.4474], ["Pt", "2a", 0, 0, 0]], "relaxed_in": "r²SCAN", "before_relaxation": {"source": "a calculated one from the Alexandria database", "space_group": "C2/m", "cell": {"a": 8.166, "b": 3.581, "c": 7.685, "beta": 109.1}, "sites": [["V", "4i", 0.3225, 0, 0.7632], ["Ni", "4i", 0.0024, 0, 0.3377], ["Ni", "4i", 0.3332, 0, 0.1185], ["Ni", "4i", 0.3342, 0, 0.4473], ["Pt", "2a", 0, 0, 0]]}}, "values": {"formation_energy_eV_per_atom": -0.235, "energy_above_hull_meV_per_atom": 33, "cohesive_energy_eV_per_atom": 5.01, "band_gap_eV": 0.0, "states_at_fermi_level_per_eV_per_atom": 0.83, "unenhanced_sommerfeld_coefficient_mJ_per_K2_per_mol_of_atoms": 1.96, "density_g_per_cm3": 10.49, "volume_Å3_per_atom": 11.42, "magnetic_order": "none", "formation_energy_with_spin_orbit_eV_per_atom": -0.236, "band_gap_with_spin_orbit_eV": 0.0, "states_at_fermi_level_with_spin_orbit_per_eV_per_atom": 0.85, "dimensions_of_bonding": 3, "is_polar": false, "nearest_neighbours_Å": {"V–Ni": 2.43, "Ni–Ni": 2.47, "Ni–Pt": 2.54}, "neighbours": {"V": "10 Ni at 2.43 to 2.69 Å and 2 Pt at 2.60 Å [cuboctahedron]", "Ni1": "8 Ni at 2.47 to 2.53 Å, 3 V (1 at 2.48 and 2 at 2.54 Å) and 1 Pt at 2.57 Å [cuboctahedron]", "Ni2": "5 Ni (1 at 2.50, 2 at 2.51 and 2 at 2.57 Å), 4 V (2 at 2.50, 1 at 2.64 and 1 at 2.69 Å) and 3 Pt (1 at 2.54 and 2 at 2.56 Å) [cuboctahedron]", "Ni3": "3 V (1 at 2.43 and 2 at 2.44 Å) and 9 Ni at 2.47 to 2.53 Å [cuboctahedron]", "Pt": "8 Ni (2 at 2.54, 4 at 2.56 and 2 at 2.57 Å) and 4 V at 2.60 Å [cuboctahedron]"}, "shortest_distances_of_other_pairs_Å": {"V–V": 3.53, "Pt–Pt": 3.53}, "lowest_mixture_of_other_formulas": [{"formula": "VNi3", "space_group": "I4/mmm", "share_of_atoms": 0.444, "formation_energy_eV_per_atom": -0.223, "structure_is_from": "the Materials Project"}, {"formula": "VNi2Pt", "space_group": "I-4m2", "share_of_atoms": 0.444, "formation_energy_eV_per_atom": -0.38, "structure_is_from": "Alexandria"}, {"formula": "Ni", "share_of_atoms": 0.111}], "energy_above_that_mixture_meV_per_atom": 33}, "notes_on_the_results": {"notes": ["No lower state came from starting with parallel or opposed spins."]}, "run_times": {"relaxation_and_ground_state": ["The learned potential PET-OMat, first guess at the structure, which DFT may not use (9 atoms): 8 s on 4 vCPUs (AMD EPYC).", "r²SCAN single point, 3 runs (9 atoms): from 15 s (98 k-points, spin-polarised) to 18 s (480 k-points, light settings) on 4 vCPUs, summing to 49 s.", "r²SCAN single point, 18 runs: from 10 s (9 atoms, 480 k-points, spin-polarised, light settings) to 31 s (18 atoms, 256 k-points, spin-polarised, light settings) on 16 vCPUs (AMD EPYC), summing to 4.7 min.", "r²SCAN relaxation (9 atoms, 384 k-points, 6 steps): 8 s on 16 vCPUs (AMD EPYC).", "r²SCAN single point with band energies (9 atoms, 480 k-points, bands at 592 k-points): 11 s on 16 vCPUs (AMD EPYC).", "r²SCAN single point with density of states (9 atoms, 192 k-points, 1,536-point k-mesh for the density of states): 8 s on 16 vCPUs (AMD EPYC).", "r²SCAN+SOC single point with density of states (9 atoms, 192 k-points, 1,536-point k-mesh for the density of states): 21 s on 16 vCPUs (AMD EPYC).", "Together these used 92 vCPU-minutes."]}}